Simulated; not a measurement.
{"formula": "CaHf3TiSe8", "space_group": "R-3m", "property": "magnetic ground state among collinear orders", "method": {"name": "r²SCAN+rVV10", "program": "dft", "known_error": "On metals with no moment on V to Ni or in an f shell in our tests, it told rightly whether a magnet has a net moment or is an antiferromagnet in 4 of 7, gave moments to 7 of 18 that have no magnetic order, and made weak magnets' moments several times too large. Its competing phases and elements may have used any of our builds. Put on one zero, their energies agreed within 0.13 meV per atom in nine of ten, but about one magnetic run in fifty ended in another state."}, "notes": ["The moments are spins alone, and a site's is that within a sphere whose radius is about 0.4 of its atom's shortest bond.", "The values with spin–orbit coupling rest on a further run, with no atom moved and the spins started along c. All the others leave it out.", "Without a U, r²SCAN+rVV10 can turn an insulating sulfide or selenide with moments into a metal, as r²SCAN did GaV₄S₈ in our tests, though most such metals had no gap in HSE06 either.", "r²SCAN+rVV10 can give a metal moments that are too large, or that the real one lacks, and can choose the wrong order."], "caution": "Some of these results are doubtful; see the notes after them.", "values": {"magnetic_order": "ferrimagnetic", "kind_of_order_is_decided_in_this_method": false, "net_moment_μB_per_formula_unit": 0.25, "magnetisation_T": 0.009, "site_moments_μB": {"Hf": [0.03, -0.04], "Ti": [1.09, -0.93]}, "spin_polarisation_at_fermi_level_percent": -1, "with_spin_orbit": {"sizes_of_spin_moments_μB": {"Ti": {"from": 0.94, "to": 1.1}}, "net_spin_moment_μB_per_formula_unit": 0.22}, "without_it_on_the_same_k_points": {"sizes_of_spin_moments_μB": {"Ti": {"from": 0.94, "to": 1.09}}, "net_spin_moment_μB_per_formula_unit": 0.22}, "list_of_orders": [{"order": "the ground state's order (spins opposed in 2/3 of the Ti–Ti pairs at 7.48 Å and 1/3 at 8.03 Å)", "energy_meV_per_magnetic_atom": -24}, {"order": "spins opposed in 2/3 of the Ti–Ti pairs at 7.48 Å and 2/3 at 8.03 Å", "energy_meV_per_magnetic_atom": -22}, {"order": "spins opposed in none of the Ti–Ti pairs at 7.48 Å and all at 8.03 Å", "energy_meV_per_magnetic_atom": -5.1}, {"order": "parallel spins", "energy_meV_per_magnetic_atom": 0}]}, "structure": {"cell": {"a": 7.485, "c": 20.316}, "sites": [["Ca", "3a", 0, 0, 0], ["Hf", "9d", 0.5, 0, 0.5], ["Ti", "3b", 0, 0, 0.5], ["Se", "6c", 0, 0, 0.2439], ["Se", "18h", 0.1628, 0.8372, 0.5767]], "relaxed_in": "r²SCAN+rVV10", "starting_structure": "a calculated one, made by putting other elements into a structure from the Materials Project or the Crystallography Open Database and relaxing it with the learned potential PET-OMat"}, "ground_state": {"method": "r²SCAN+rVV10", "program": "dft", "energy_above_hull_meV_per_atom": 16}, "notes_on_the_results": {"notes": ["Another order lies about as low in the rougher runs, and the net moment is small, so the kind of order isn't decided.", "By their coarse meshes of k-points, the list's energies can be several meV off.", "The polarisation is averaged over about 0.1 eV, and is negative since it favours the minority spin.", "Spins are opposed in 2/3 of the Ti–Ti pairs at 7.48 Å and in 1/3 at 8.03 Å.", "This is the lowest state found from seven collinear starts. The list's distances and energies, per Ti, are from rougher runs with fewer k-points, on the structure relaxed from parallel spins. With the two compared states relaxed and with the full k-points, this state lies 26 meV per Ti below parallel spins. The list leaves out the state without moments, which lies at +156.", "By our own fit to the orders' energies, the Ti–Ti pairs at 7.48 Å favour opposed spins, yet this order has 1/3 of them parallel. So a non-collinear order, which this search leaves out, is likely to be lower.", "In its magnetic order, a distortion shifts atoms by up to 0.03 Å, which is averaged out in the structure that is given. Before that averaging, half of Ti has 6 Se at 2.62 Å and half has 6 Se (4 at 2.62 and 2 at 2.64 Å)."]}}